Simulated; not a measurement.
{"formula": "Ag9ZnGa2", "space_group": "P4/mmm", "property": "orbital make-up of the electronic states", "method": {"name": "r²SCAN, with Löwdin's projections of the states", "program": "our DFT code", "known_error": "In our tests on 61 crystals, our DFT code and VASP agreed within 0.05 eV on a centre and 1 point on a share nine times in ten, but another choice of orbitals often changes a share by 10 to 60% of itself, and typically moves a centre by 0.1 eV, or by 0.3 for an early metal's d and 0.7 for a metal's p."}, "notes": ["Our DFT code projects the states on free atoms' orbitals, made orthogonal by Löwdin's method, and our own script averages over energy, so counts and shares are approximate.", "A shell's centre is the mean energy of the middle 80% of its filled states, over all its element's atoms, and its marks are the means around their 10% and 90% points. Its count includes its share of the bonds, so a formally empty shell has one too.", "In our tests against measurement (in arXiv:1505.05245 and arXiv:2007.11150), r²SCAN put the d states of Zn and Cd 1.6 to 3.2 eV too high.", "Energies are from the Fermi level, and states are counted down to −12 eV, or −17 for Zn 3d, Ga 4s and Ga 4p. A shell may have gaps between its marks, so its centre is a mean and needn't be a level. Weight in a distant band can pull a mark far out, and the centre too.", "Densities of states are of both spins, and are converged to about 5%, except beside narrow peaks and in dips. Those at the Fermi level are averaged over about 0.1 eV, so beside a steep edge they take in its tail."], "caution": "Some of these results are doubtful; see the notes after them.", "values": {"filled_shells": {"Ag 4d": {"electrons_per_atom": 9.8, "centre_eV": -5.1, "lower_mark_eV": -6.4, "upper_mark_eV": -3.8}, "Zn 3d": {"electrons_per_atom": 10.0, "centre_eV": -7.72, "lower_mark_eV": -7.8, "upper_mark_eV": -7.1}, "Ga 4s": {"electrons_per_atom": 1.5, "centre_eV": -6.39, "lower_mark_eV": -8.8, "upper_mark_eV": -1.6}, "Ga 4p": {"electrons_per_atom": 2.6, "centre_eV": -3.37, "lower_mark_eV": -6.6, "upper_mark_eV": -0.4}}, "states_at_the_fermi_level_per_eV_per_atom": 0.3, "mean_states_per_eV_per_atom_in_ranges_from_the_fermi_level": {"−1.5 to 0 eV": 0.29, "−0.3 to 0 eV": 0.27, "0 to 0.3 eV": 0.29, "0 to 1.5 eV": 0.28}, "shares_at_the_fermi_level_percent": {"Ga 4p": 37, "Ag 4d": 13, "Ga 4s": 6, "the rest": 44}, "states_at_the_fermi_level_per_eV_per_atom_of_its_element": {"Ag 4d": 0.051, "Zn 3d": 0.004, "Ga 4s": 0.11, "Ga 4p": 0.65}}, "structure": {"cell": {"a": 4.055, "c": 12.239}, "sites": [["Ag", "1a", 0, 0, 0], ["Ag", "2e", 0, 0.5, 0.5], ["Ag", "2g", 0, 0, 0.3319], ["Ag", "4i", 0, 0.5, 0.1643], ["Zn", "1c", 0.5, 0.5, 0], ["Ga", "2h", 0.5, 0.5, 0.3322]], "relaxed_in": "r²SCAN", "starting_structure": "a calculated one from the Alexandria database"}, "ground_state": {"method": "r²SCAN", "program": "our DFT code", "energy_above_hull_meV_per_atom": 36, "magnetic_order": "none"}, "notes_on_the_results": {"notes": ["Within 1.5 eV of the Fermi level the density of states, per eV and atom and averaged over about 0.1 eV, is highest (0.33) at −0.60 eV. Within 1.5 eV of the Fermi level it is lowest (0.21) at the lower end of that range.", "The rest of the states lies in shells that aren't named, such as most elements' outer s, or in no orbital, as between the atoms. At the Fermi level it is so large that the named shells are a poor description. Most metals' empty p shells aren't projected on, so their neighbours' counts and shares take in part of that weight."]}, "run_times": {"this_property": ["Our DFT code, r²SCAN single point with density of states (12 atoms, 243 k-points, 1,536-point k-mesh for the density of states): 20 s on 16 vCPUs (AMD EPYC)."]}}